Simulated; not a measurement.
{"formula": "KV2O4(IO3)3", "space_group": "Ima2", "property": "relaxed structure and ground state", "method": {"name": "r²SCAN0", "program": "dft", "in_general": "The crystal is relaxed with density functional theory in a plane-wave PAW code, using r²SCAN0, a hybrid of r²SCAN with a quarter of exact exchange, with spin. DFT starts from a learned potential's guess (PET-MAD or PET-OMat) where that lies near the starting structure, and from the starting structure too where the guess goes far. A few collinear magnetic orders are tried wherever a moment survives, and the relaxation keeps the starting symmetry unless such an order lowers it. All this is at 0 K, for perfectly ordered crystals, without zero-point energy, spin–orbit coupling, a Hubbard U or long-range dispersion forces. Here r²SCAN relaxes each crystal first and searches its magnetic orders. r²SCAN0 then relaxes it again on a coarser k-mesh, and its energy is corrected to the usual mesh by the change that r²SCAN shows between the two. In HSE06, where we tested it, that leaves an error of about 2 meV per atom in an insulator, and up to 20 in a metal. Where both functionals give a crystal no moments and a gap of over 0.15 eV, and r²SCAN shows that the coarser mesh displaces its structure, that is corrected in the same way.", "caveats": ["Here k is in the reciprocal axes of the conventional cell. r²SCAN0 is meant for wide gaps. In our tests, those that it put under 5 eV were 0.8 eV too wide on average."]}, "values": {"volume_Å3_per_atom": 14.95, "density_g_per_cm3": 4.26, "band_gap_eV": 3.85, "least_direct_gap_eV": 3.85, "magnetic_order": "none"}, "structure": {"cell": {"a": 13.684, "b": 10.222, "c": 8.125}, "sites": [["K", "4b", 0.25, 0.102, 0.0114], ["V", "8c", 0.1293, 0.0154, 0.4615], ["I", "4b", 0.25, 0.7203, 0.2117], ["I", "8c", 0.0124, 0.2447, 0.2317], ["O", "4a", 0, 0, 0.5036], ["O", "4b", 0.25, 0.5203, 0.8804], ["O", "4b", 0.25, 0.6535, 0.412], ["O", "8c", 0.0417, 0.1606, 0.9062], ["O", "8c", 0.1009, 0.1109, 0.2593], ["O", "8c", 0.0965, 0.6607, 0.7989], ["O", "8c", 0.1502, 0.6202, 0.1287], ["O", "8c", 0.1539, 0.1362, 0.5745]], "relaxed_in": "r²SCAN0", "starting_structure": "a measured one from the Crystallography Open Database", "before_relaxation": {"space_group": "Ima2", "cell": {"a": 14.136, "b": 10.201, "c": 8.064}, "sites": [["K", "4b", 0.25, 0.1102, 0], ["V", "8c", 0.1285, 0.0163, 0.4576], ["I", "4b", 0.25, 0.7178, 0.2138], ["I", "8c", 0.0088, 0.2446, 0.2306], ["O", "4a", 0, 0, 0.5167], ["O", "4b", 0.25, 0.5158, 0.8722], ["O", "4b", 0.25, 0.6489, 0.4195], ["O", "8c", 0.0384, 0.1574, 0.9034], ["O", "8c", 0.0968, 0.111, 0.2551], ["O", "8c", 0.0973, 0.6564, 0.8021], ["O", "8c", 0.1522, 0.6196, 0.1287], ["O", "8c", 0.1542, 0.1411, 0.5747]]}}, "measured": ["Measured at an unlisted temperature: a = 14.136 Å, b = 10.201 Å and c = 8.064 Å (Sun et al., Journal of the American Chemical Society, 2011; COD 4105915). The relaxed volume is 2.3% smaller. In the measured cell, the relaxed fractional coordinates put every atom within 0.12 Å of its measured place."], "notes_on_the_results": {"notes": ["Relaxed KV₂O₄(IO₃)₃: space group Ima2, 38 atoms in the primitive cell, 14.95 Å³ per atom, 4.26 g/cm³", "Neighbours: K has 8 O at 2.73 to 3.25 Å [2 more O at 3.80 Å]. V has 6 O (1 at 1.58, 4 at 1.81 to 1.96 and 1 at 2.28 Å) [VO₆ octahedron, uneven bonds, angles 79 to 100°]. I1 and I2 have 3 O at 1.76 to 1.84 Å [IO₃ trigonal pyramid]. O1 has 2 V at 1.81 Å (158° apart). O2 has 2 V at 1.82 Å (131° apart) and 1 K at 3.25 Å. O3 and O4 have 1 I at 1.76 Å and 1 K at 2.73 to 3.04 Å. O5 has 1 I at 1.84 Å, 1 V at 1.95 Å (I–O–V 127°) and 1 K at 2.87 Å. O6 has 1 I at 1.80 Å and 1 V at 2.28 Å (I–O–V 136°). O7 has 1 I at 1.84 Å and 1 V at 1.96 Å (I–O–V 139°). O8 has 1 V at 1.58 Å and 1 K at 3.03 Å. The shortest V–V distance is 3.30 Å.", "Formation energy: −1.197 eV per atom, from bcc K (space group Im-3m), bcc V (space group Im-3m), solid I₂ (space group Cmce) and O₂ molecules.", "Magnetism: no moments.", "r²SCAN had relaxed the crystal to 15.10 Å³ per atom.", "Band gap (r²SCAN0): 3.85 eV, direct, at the zone-boundary point k = (1, 0, 0). On this structure r²SCAN's gap is 1.96 eV, and its least direct gap is 1.97 eV. Here k is in the reciprocal axes of the conventional cell. r²SCAN0 is meant for wide gaps. In our tests, those that it put under 5 eV were 0.8 eV too wide on average."]}, "run_times": {"this_calculation": ["The learned potential PET-OMat, first guess at the structure, which DFT may not use (38 atoms): 9 s on 4 vCPUs (Intel Xeon).", "r²SCAN single point, 3 runs (38 atoms): from 16 s (72 k-points) to 71 s (3×3×3 k-mesh, spin-polarised) on 16 vCPUs, summing to 2.3 min.", "r²SCAN single point (38 atoms, 16 k-points): 14 s on 4 vCPUs (AMD EPYC).", "r²SCAN relaxation (38 atoms, 3×3×3 k-mesh, 8 steps): 70 s on 16 vCPUs (Intel Xeon).", "r²SCAN0 relaxation (38 atoms, 16 k-points, 9 steps): 6.5 min on 16 vCPUs (AMD EPYC).", "r²SCAN single point with band energies, 3 runs (38 atoms, 3×3×3 k-mesh): from 9 s (bands at 4 k-points) to 21 s (bands at 35 k-points) on 16 vCPUs (AMD EPYC), summing to 43 s.", "r²SCAN0 single point with band energies (38 atoms, 3×3×3 k-mesh, bands at 2 k-points): 3.1 min on 32 vCPUs (AMD EPYC).", "Together these used 4.6 vCPU-hours."]}}